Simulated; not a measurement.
{"formula": "CaCd2P2", "space_group": "P-3m1", "property": "electronic permittivity and Born charges", "method": {"name": "HSE06 perturbation theory, with the ions held, on the structure from r²SCAN", "program": "dft", "known_error": "In our tests of HSE06 on 19 crystals without moments, the electronic permittivity was typically 2% from the measured one, and at worst 35% too low."}, "notes": ["The indices and the reflectance, at normal incidence, hold well below the gap and above the vibrations, and the polarisability is by Clausius and Mossotti's relation. A single permittivity is a mean over directions, and the single index and the reflectance follow from the mean electronic permittivity. The principal indices are listed lowest first, and the birefringence is their spread.", "Tensors have x along a and y in the plane of a and b, and a Born tensor is that of the atom at its site's listed position, with a row for each direction of the field.", "The structure's stability wasn't tested in HSE06.", "The remaining notes are on the crystal's structure and ground state.", "The gap in r²SCAN is typically 20 to 30% too narrow, by our tests."], "caution": "Some of these results are doubtful; see the notes after them.", "values": {"electronic_permittivity": 9.36, "refractive_index": 3.06, "principal_refractive_indices": [3.033, 3.073, 3.073], "birefringence": 0.04, "reflectance_below_the_gap": 0.257, "electronic_polarisability_Å3_per_formula_unit": 19.7, "electronic_permittivity_tensor": [[9.44, 0, 0], [0, 9.44, 0], [0, 0, 9.2]], "born_charges_e": [{"site": "Ca", "mean": 2.68, "tensor": [[2.46, 0, 0], [0, 2.46, 0], [0, 0, 3.12]]}, {"site": "Cd", "mean": 1.96, "tensor": [[2.07, 0, 0], [0, 2.07, 0], [0, 0, 1.73]]}, {"site": "P", "mean": -3.3, "tensor": [[-3.3, 0, 0], [0, -3.3, 0], [0, 0, -3.29]]}]}, "structure": {"cell": {"a": 4.288, "c": 7.043}, "sites": [["Ca", "1a", 0, 0, 0], ["Cd", "2d", "1/3", "2/3", 0.3617], ["P", "2d", "1/3", "2/3", 0.7592]], "relaxed_in": "r²SCAN", "starting_structure": "a measured one from the Crystallography Open Database"}, "ground_state": {"method": "r²SCAN", "program": "dft", "energy_above_hull_meV_per_atom": 0, "magnetic_order": "none"}, "notes_on_the_results": {"notes": ["Where the gap without exact exchange is narrow or closed, as it is here, HSE06's electronic permittivity can be far off."]}, "run_times": {"this_property": ["HSE06 single point (5 atoms, 75 k-points): 9 s on 16 vCPUs (AMD EPYC).", "HSE06 DFPT permittivity and Born charges with their ground state (5 atoms, 75 k-points, 600-point k-mesh for the field's response in a reduced basis, 1,568-point k-mesh for the sum of the electric susceptibility, 18-point k-mesh for the exact exchange in that response): 6.2 min on 16 vCPUs (AMD EPYC).", "Together these used 1.7 vCPU-hours."]}}